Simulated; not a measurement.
{"formula": "Ag2PbRuCl8", "space_group": "P-1", "property": "magnetic ordering temperature, exchange couplings and magnons", "method": {"name": "r²SCAN+rVV10 fit to collinear orders' energies, with a classical Monte Carlo", "program": "The DFT code and UppASD 6.0.2", "known_error": "On insulators in our tests, it came within a quarter of the measured ordering temperature for 8 of 17, and was mostly too high."}, "notes": ["The couplings are from the energies of collinear orders, with the relaxed crystal held. 14 runs were made, in cells of up to 24 atoms. The k-meshes have 32 to 45 points.", "The Curie–Weiss temperature is much rougher than an ordering temperature, and can have the wrong sign where couplings compete.", "With the same couplings, quantum spins S would have mean-field and Curie–Weiss temperatures (S + 1)/S times as large as these classical ones.", "The values leave out spin–orbit coupling.", "The remaining notes are on the crystal's structure and ground state.", "Without a U, the gap in r²SCAN+rVV10 of a compound with moments on an open d shell can be several times too narrow.", "The magnetic orders were compared without spin–orbit coupling, which is strong on Ru, and can change which is lowest.", "r²SCAN+rVV10 can choose the wrong magnetic order, or give one to a crystal that really has none."], "caution": "Some of these results are doubtful; see the notes after them.", "values": {"neel_temperature_K": null}, "structure": {"cell": {"a": 6.356, "b": 6.137, "c": 8.111, "alpha": 66.6, "beta": 87.78, "gamma": 78.8}, "sites": [["Ag", "2i", 0.4735, 0.2484, 0.2249], ["Pb", "1a", 0, 0, 0], ["Ru", "1b", 0, 0, 0.5], ["Cl", "2i", 0.0308, 0.2984, 0.2095], ["Cl", "2i", 0.1389, 0.2198, 0.6332], ["Cl", "2i", 0.3438, 0.8047, 0.4806], ["Cl", "2i", 0.4268, 0.7282, 0.0883]], "relaxed_in": "r²SCAN+rVV10", "starting_structure": "a calculated one from the Alexandria database"}, "ground_state": {"method": "r²SCAN+rVV10", "program": "dft", "energy_above_hull_meV_per_atom": 40, "magnetic_order": "antiferromagnetic"}, "notes_on_the_results": {"notes": ["The fit is too poor for any of the figures below to be given as a value. Such a misfit comes from couplings of more than two spins, from orbitals that are filled differently in different orders, or from longer couplings than could be fitted.", "They are fitted to E = −Σ J e·e over pairs of unit vectors, so a positive J favours parallel spins. There are 5 couplings, out to 8.1 Å, which take in those of longer bonds. Of the couplings, 3 are too small to tell from none, and taken as none. The fit misses the energies by 1.6 meV per spin, where those energies span 14 meV per spin. The spins are Ru 2.0 μB, by the orders' net moments.", "The chief couplings in meV, each with the first atom's number of such neighbours and how their spins lie: Ru–Ru −4.91 (2 at 6.36 Å, opposed), +1.53 (2 at 8.11 Å, parallel).", "All of one atom's couplings add up to: Ru +12.9 meV. In such a sum each counts as positive where it favours this order. In the model, parallel spins lie 9.8 meV per spin above this order, with the structure held.", "In the model this order is stable against every small turn, so no spiral, canting or other order lies lower.", "In a classical Monte Carlo (UppASD) it orders at 18 K, against 50 K in mean field. In one direction its order has next to no stiffness, since its layers or chains are hardly coupled or since couplings cancel, and a lone layer or chain of such spins never quite orders. So the Monte Carlo's figure is only an estimate: the temperature at which the order spreads across the finite sample that was simulated, or across one of its layers. Whether and where the real crystal orders would depend on its anisotropy and on quantum fluctuations, which are left out. The Curie–Weiss temperature is −26 K for these classical spins.", "Magnons, by UppASD's linear spin-wave theory without anisotropy: their band is 16 meV wide, and long waves travel at 9.5 km/s in the fastest direction. The long waves' speed in the slowest direction couldn't be settled.", "The remaining notes are on the crystal's structure and ground state.", "The crystal's relaxation moved far from the starting structure."]}, "run_times": {"this_property": ["r²SCAN+rVV10 single point, 14 runs (24 atoms, spin-polarised): from 10 s to 27 s (both of those: 36 k-points) on 16 vCPUs, summing to 3.4 min.", "UppASD, classical Heisenberg Monte Carlo temperature scan with the model's ground state and spin waves (2 spins and 4 couplings per cell, supercells of some thousands of spins): 34 s on 16 vCPUs (AMD EPYC).", "Together these used 63 vCPU-minutes."]}}